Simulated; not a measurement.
{"material": "amorphous As₃₁Te₆₉", "nominal_atomic_percent": {"As": 31.0, "Te": 69.0}, "how_its_cells_were_made": "A learned potential (a NEP) cooled 6 melts of about 100 atoms (starting temperature 1200 K) at 0.7 K/ps, under 0.3 GPa, and another, PET-MAD, annealed them. VASP, in r²SCAN+rVV10 without spin, then relaxed each glass's atoms and volume at 0 K. The melts were cooled under a load, which was chosen to bring six trial glasses near their measured densities. So fast a quench leaves more disorder than a real glass has, and the composition may really crystallise or unmix.", "cell": "Number 2 of 6. One cell's values scatter about the glass's.", "atoms_in_the_cell": {"As": 32, "Te": 71}, "structure": {"method": "A learned potential's quench, last relaxed in r²SCAN+rVV10 by our DFT code.", "cubic_cell_side_angstrom": 15.094, "positions_angstrom": {"As": [[6.1, 5.09, 9.03], [8.66, 7.89, 11.46], [9.25, 5.38, 3.45], [2.17, 5.6, 13.57], [11.62, 4.88, 3.72], [0.55, 1.4, 12.23], [12.39, 3.39, 1.82], [11.01, 10.9, 8.37], [3.34, 12.65, 13.45], [4.8, 5.34, 1.49], [5.82, 9.9, 14.46], [3.94, 6.8, 14.77], [1.9, 11.03, 5.26], [8.63, 7.59, 8.99], [4.06, 0.85, 7.27], [13.82, 6.91, 1.46], [10.93, 8.85, 11.12], [1.78, 11.78, 2.9], [13.87, 4.68, 13.06], [3.12, 13.1, 5.85], [14.84, 2.67, 14.21], [5.53, 2.93, 14.57], [8.29, 1.75, 7.87], [2.69, 0.09, 9.26], [3.45, 2.08, 13.49], [1.95, 10.61, 13.72], [4.89, 12.04, 0.22], [8.27, 0.79, 2.13], [9.28, 14.25, 10.8], [1.98, 3.54, 14.91], [8.61, 5.03, 9.13], [10.22, 14.68, 3.74]], "Te": [[6.2, 10.89, 4.24], [6.97, 13.56, 14.54], [3.71, 3.23, 11.14], [13.21, 0.87, 11.47], [14.23, 4.68, 6.79], [6.01, 10.68, 11.92], [0.35, 7.29, 14.46], [8.17, 10.06, 0.62], [0.62, 13.61, 8.45], [11.11, 12.01, 5.99], [7.82, 12.26, 2.33], [5.42, 12.09, 6.88], [5.99, 7.72, 8.79], [11.05, 3.33, 5.88], [9.49, 5.82, 6.09], [2.76, 9.61, 1.77], [13.09, 10.79, 14.22], [14.75, 4.59, 2.28], [9.11, 5.3, 11.74], [11.12, 1.63, 13.89], [11.66, 13.11, 9.79], [5.94, 1.27, 9.1], [12.32, 0.77, 4.64], [0.26, 2.15, 7.35], [9.09, 14.59, 6.78], [10.3, 7.35, 2.12], [9.03, 11.33, 11.68], [11.82, 4.9, 14.78], [3.82, 8.26, 4.01], [9.69, 1.73, 10.06], [10.45, 9.74, 4.33], [2.07, 11.42, 9.71], [3.99, 13.24, 3.37], [6.67, 14.93, 5.27], [5.41, 0.72, 1.12], [14.98, 11.35, 12.22], [14.62, 9.45, 8.25], [7.09, 2.19, 12.58], [3.41, 9.35, 11.89], [0.33, 8.09, 10.48], [6.31, 7.4, 2.13], [11.86, 8.38, 13.5], [7.54, 2.26, 4.17], [13.86, 14.74, 2.21], [12.43, 7.8, 7.32], [3.29, 3.39, 6.98], [9.24, 2.75, 0.72], [8.09, 9.13, 5.63], [3.01, 5.73, 3.37], [2.29, 6.39, 9.3], [11.78, 6.61, 9.7], [12.78, 3.56, 10.81], [2.11, 14.18, 0.18], [0.74, 0.46, 5.06], [4.43, 2.26, 3.32], [8.39, 10.84, 9.0], [4.36, 13.12, 9.53], [6.18, 14.73, 12.08], [1.6, 1.83, 2.84], [14.63, 7.88, 3.79], [11.4, 13.49, 1.72], [5.82, 4.48, 6.49], [14.46, 11.79, 5.69], [10.19, 14.19, 13.29], [14.51, 13.87, 14.67], [13.8, 10.5, 3.28], [12.18, 14.83, 7.62], [1.38, 6.34, 6.73], [5.86, 5.93, 13.19], [0.91, 3.5, 10.65], [7.97, 6.72, 15.02]]}}, "density": {"method": "The volume that VASP's r²SCAN+rVV10 gave after the learned potential's quench.", "known_error": "It was about 4% under the measured density in 32 chalcogenide glasses and films.", "g_per_cm3": 5.53}, "thermal_conductivity": {"method": "Calculated by the harmonic theory of Allen and Feldman, in r²SCAN+rVV10 without spin, by our plane-wave PAW DFT code. That relaxed the cell's atoms again at its volume, to 0.003 eV/Å, and found its force constants by perturbation theory, at 300 eV and Γ. They were interpolated to 4×4×4 wavevectors. The long-ranged forces of the Born charges are left out in this cell, where the filled and empty levels at that k-point, which may be a defect's, lie within 0.5 eV, and the levels there are smeared by 0.05 eV. A mode's diffusivity sums its couplings to the others by the heat flux, and we gave that sum's delta function a Gaussian's standard deviation of 0.27 meV, which is four spacings of the lower half of the modes. The modes have Bose–Einstein statistics, and the structure is frozen at every temperature. Anharmonicity, the long free paths of sound waves, any electrons' heat and a film's interfaces are left out.", "known_error": "It usually reads low, and it failed its check on changes. For about 35 chalcogenide glasses and films at room temperature, it gave a median of about 0.75 of the measured value, and 0.6 to 1.15 for eight in ten. Most bulk selenides read about 0.7, as did Ge₂Sb₂Te₅, the best-measured film, while one laboratory's films and two Te-rich glasses mostly read high. It followed the changes among bulk Ge–Ga–Se glasses, but among like tellurides it did worse than assuming none. Other temperatures are unchecked, and many such glasses soften or crystallise below 600 K.", "cautions": ["Some of these results are doubtful; see the notes after them."], "at_300_k_w_per_m_k": 0.136, "along_x_y_and_z_at_300_k_w_per_m_k": [0.145, 0.133, 0.131], "by_temperature_w_per_m_k": {"100 K": 0.13, "150 K": 0.134, "200 K": 0.135, "250 K": 0.136, "300 K": 0.136, "400 K": 0.137, "500 K": 0.137, "600 K": 0.137}, "notes_on_the_results": {"cautions": ["In this cell, some interpolated modes away from Γ are imaginary, and are left out."]}}, "run_times": ["r²SCAN+rVV10 relaxation, perturbation theory and Allen–Feldman sums in our DFT code (103 atoms): 3,456 s on 16 vCPUs (AMD EPYC)."]}